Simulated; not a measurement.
{"material": "amorphous SiO₂/largely crystalline HfO₂ with an oxide layer of 75% Sn and 25% La", "family": "dipole layers between amorphous silica and largely crystalline hafnia", "design": {"dopant": "Sn", "codopant": "La", "share": 25}, "added_cations_1e14_per_cm2": {"La": 1.81, "Sn": 5.44}, "method": "Learned potentials made this structure. NEP89 quenched the two films, and PET-MAD relaxed them, and then, with every mass set to 25 u, melted the middle of the stack at 5000 K, held it at 3200 K for 4.5 ps, cooled it to 1400 K in 9 ps and then to 100 K, and relaxed it. r²SCAN at 500 eV (PAW, Γ point, dipole correction) then relaxed it for up to 12 steps, towards 0.12 eV/Å. Atoms tagged 0 stayed where the potentials put them, and those tagged 2 moved as one body. The undoped stacks' and crystalline oxides' values were calculated beforehand in the DFT code, with the same PAW files. A threshold shift is the vacuum step of a blank, which is the same stack with a layer of HfO₂, less this stack's.", "check_against_measurements": "This method missed its check: for six elements, differences between mean shifts were 0.32 V off, where 0.25 was allowed and predicting no change gives 0.44. That supports a large change's direction, and not its size. The other quantities are unchecked. No measured shift was compared for Sn.", "limits": "There is no silicon channel, gate metal or fixed charge, and the layer was put at the interface by hand. The potentials have no explicit long-range electrostatics. PET-MAD's energies favour large dipoles more than r²SCAN's do, so it probably exaggerates differences between layers. The slab's free faces can set its gap. The melt's height is fixed by an assumed volume for each oxide, which the added thickness mostly repeats.", "note": "This is one small glass. Its step scatters from glass to glass by 0.6 to 1.2 V, depending on the layer, so only the mean of many is a prediction. A state's shares are as the DFT code divides it among the atoms, and another division would give other shares.", "zero_of_the_shifts": "The blank only adds HfO₂ to HfO₂, which should shift nothing, yet its vacuum step lies 0.26 ± 0.05 V from that of the stack with no layer, for an unknown cause. So the zero of these shifts is unsure by about that much, and those from the blank were mostly more negative than the measured ones. This layer's mean shift is negative from the blank and positive from the stack with no layer, so the calculation doesn't show which way it moves a threshold.", "threshold_shift_of_all_cells_V": {"mean": -0.218, "standard_error": 0.074, "cells": 124, "mean_from_the_stack_with_no_layer": 0.048}, "r2SCAN": {"vacuum_step_hafnia_less_silica_eV": -1.535, "slab_gap_eV": 3.417, "highest_filled_state_shares": {"O": 0.96, "Si": 0.01, "Hf": 0.01, "Sn": 0.01, "La": 0.0}, "lowest_empty_state_shares": {"O": 0.58, "Si": 0.03, "Hf": 0.08, "Sn": 0.29, "La": 0.01}, "threshold_shift_V": 0.259, "largest_force_left_eV_per_angstrom": 0.436, "dopants": {"La": {"effective_coordination_number": 6.5, "oxygen_bond_angstrom": 2.496, "share_of_its_oxygens_on_Si": 0.19, "share_of_its_oxygens_on_Hf": 0.75}, "Sn": {"effective_coordination_number": 5.11, "oxygen_bond_angstrom": 2.033, "share_of_its_oxygens_on_Si": 0.38, "share_of_its_oxygens_on_Hf": 0.5}}, "Si_O_Si_bridges": 41, "oxygens_on_one_Si": 13, "O_O_bonds": 0}, "structure_from_the_learned_potentials": {"cell_angstrom": [10.5, 10.5, 29.0], "elements": "O O O O O O Si O Si Si Si O O O O O Si Si Si O O O O O O Si Si Si O O O Si O O O O Si O O O O Si O O O O Si Si O O Si Si O O Si O O O O O Si Si Si Si O O O Si O O O Si O O Hf O O Hf Hf Hf O O O Hf O O O O Hf O O O Hf O O Hf O O O O Hf O Hf O O Hf O O O O O O Hf Hf Hf O Hf Hf O O O Hf Hf O Hf O O O Hf O Hf O O O O O O O O Hf Hf O O Hf O O Sn La O Sn O O Sn La O O Sn Sn Sn O O O O O O O O", "tags": "01000110010010111010110110011101111010000110111101110000110000011010101022221112112112212212212122211122122221112211111112221112121121212122221111111111111111111111111", "positions_angstrom": [[2.609, 7.785, 8.071], [8.915, 6.905, 11.932], [5.663, 5.964, 8.288], [4.306, 8.141, 6.123], [8.296, 1.01, 5.959], [3.704, 8.481, 10.527], [7.576, 0.923, 11.468], [8.242, 5.737, 7.283], [5.286, 4.387, 8.222], [8.46, 6.547, 13.465], [10.488, 8.053, 6.237], [6.395, 3.799, 7.212], [2.917, 5.97, 10.068], [2.153, 3.563, 5.503], [5.129, 3.674, 9.682], [0.619, 9.932, 9.714], [8.364, 3.549, 13.068], [8.825, 5.439, 5.796], [10.497, 8.468, 9.396], [3.838, 4.085, 7.56], [4.127, 1.296, 9.32], [1.114, 7.477, 10.208], [0.274, 1.742, 5.793], [7.646, 2.492, 12.002], [4.022, 7.74, 15.642], [6.728, 1.001, 6.29], [0.624, 3.317, 6.037], [3.586, 6.47, 14.737], [7.719, 6.52, 9.586], [8.89, 0.692, 10.546], [6.477, 1.127, 7.918], [5.478, 0.479, 9.028], [0.285, 2.191, 9.783], [6.325, 0.506, 10.443], [0.465, 4.853, 9.873], [6.797, 8.0, 7.307], [1.001, 3.48, 9.165], [1.538, 8.068, 5.719], [9.853, 0.628, 7.987], [2.889, 5.972, 6.048], [6.051, 10.086, 5.866], [2.822, 7.529, 9.639], [4.101, 6.828, 13.208], [4.785, 4.361, 5.143], [7.556, 10.374, 12.705], [2.518, 3.305, 9.645], [1.419, 5.798, 10.737], [10.14, 0.752, 9.563], [9.567, 6.902, 5.499], [7.17, 5.617, 16.295], [8.041, 9.606, 14.094], [7.978, 7.546, 10.791], [9.976, 4.324, 5.467], [4.895, 9.647, 8.187], [7.15, 6.618, 8.1], [6.222, 2.207, 5.306], [1.056, 8.884, 15.995], [9.025, 8.549, 10.02], [7.487, 4.775, 5.034], [0.604, 3.731, 7.591], [3.409, 4.463, 6.026], [5.507, 8.925, 6.869], [6.265, 3.812, 5.592], [3.906, 2.66, 10.199], [3.843, 2.35, 11.763], [0.049, 7.833, 7.888], [8.241, 2.926, 14.546], [2.859, 7.511, 6.487], [6.542, 8.071, 11.292], [9.984, 9.557, 5.888], [9.639, 9.822, 14.171], [9.77, 0.587, 6.38], [8.82, 3.628, 21.952], [1.827, 8.879, 21.959], [7.071, 10.293, 22.438], [3.571, 1.233, 23.966], [10.358, 4.382, 16.225], [3.646, 0.991, 18.732], [1.858, 3.826, 19.836], [5.322, 2.38, 23.54], [0.347, 1.339, 16.424], [2.354, 7.655, 17.909], [3.576, 8.924, 23.918], [10.468, 0.659, 18.469], [9.734, 6.243, 14.448], [1.824, 6.157, 22.15], [7.073, 6.484, 23.962], [0.168, 10.217, 20.284], [7.072, 5.043, 22.436], [1.823, 3.629, 21.955], [3.601, 4.934, 20.294], [5.326, 3.626, 21.953], [3.572, 10.292, 22.441], [7.014, 4.49, 20.221], [8.822, 8.877, 21.956], [8.25, 4.033, 16.183], [0.074, 6.484, 23.964], [5.321, 0.906, 22.152], [7.073, 1.234, 23.962], [0.993, 2.468, 18.697], [1.408, 3.117, 16.603], [4.315, 5.149, 15.355], [8.822, 2.381, 23.537], [3.574, 3.675, 23.912], [3.548, 7.574, 20.114], [1.825, 7.628, 23.542], [1.823, 0.907, 22.151], [0.072, 1.235, 23.964], [3.574, 6.482, 23.962], [5.538, 1.78, 18.966], [9.048, 9.835, 18.096], [5.094, 4.68, 18.18], [0.073, 10.294, 22.44], [3.573, 5.043, 22.436], [8.766, 8.535, 19.674], [7.072, 7.373, 20.026], [5.179, 3.501, 19.846], [4.858, 3.407, 16.075], [8.856, 1.854, 18.938], [8.573, 4.601, 18.197], [1.603, 0.774, 13.178], [5.323, 7.629, 23.538], [1.823, 2.38, 23.54], [0.072, 8.925, 23.915], [5.373, 8.667, 19.809], [5.327, 7.273, 18.231], [2.878, 0.22, 15.413], [8.822, 0.904, 22.15], [1.847, 8.73, 19.814], [5.321, 8.878, 21.953], [7.044, 6.089, 18.275], [7.014, 9.916, 20.101], [5.323, 6.155, 22.147], [3.364, 2.446, 20.097], [7.07, 8.926, 23.912], [1.947, 10.254, 18.305], [7.073, 3.677, 23.914], [6.702, 2.83, 16.727], [0.07, 3.676, 23.911], [0.072, 5.044, 22.437], [8.823, 7.629, 23.541], [8.824, 6.156, 22.15], [0.175, 7.694, 19.575], [8.853, 3.589, 19.821], [3.66, 10.138, 20.327], [8.572, 7.327, 17.985], [4.81, 8.352, 12.193], [0.168, 6.892, 16.862], [1.963, 6.193, 14.93], [3.045, 9.125, 16.596], [7.671, 5.095, 13.255], [4.686, 9.872, 17.899], [0.828, 0.048, 14.849], [7.037, 0.505, 17.416], [9.942, 3.801, 12.779], [1.45, 5.69, 12.284], [3.65, 6.19, 18.541], [0.721, 4.852, 13.931], [3.535, 1.181, 13.406], [7.732, 7.938, 13.963], [4.7, 2.246, 14.569], [2.083, 4.892, 18.065], [1.856, 3.366, 14.724], [3.378, 2.485, 17.181], [7.277, 10.151, 15.395], [4.603, 10.056, 13.014], [0.042, 4.594, 20.328]]}, "structure_after_r2SCAN": {"cell_angstrom": [10.5, 10.5, 29.0], "elements": "O O O O O O Si O Si Si Si O O O O O Si Si Si O O O O O O Si Si Si O O O Si O O O O Si O O O O Si O O O O Si Si O O Si Si O O Si O O O O O Si Si Si Si O O O Si O O O Si O O Hf O O Hf Hf Hf O O O Hf O O O O Hf O O O Hf O O Hf O O O O Hf O Hf O O Hf O O O O O O Hf Hf Hf O Hf Hf O O O Hf Hf O Hf O O O Hf O Hf O O O O O O O O Hf Hf O O Hf O O Sn La O Sn O O Sn La O O Sn Sn Sn O O O O O O O O", "tags": "01000110010010111010110110011101111010000110111101110000110000011010101022221112112112212212212122211122122221112211111112221112121121212122221111111111111111111111111", "positions_angstrom": [[2.609, 7.785, 8.071], [8.765, 6.533, 11.932], [5.663, 5.964, 8.288], [4.306, 8.141, 6.123], [8.296, 1.01, 5.959], [3.781, 8.567, 10.439], [7.59, 0.763, 11.397], [8.242, 5.737, 7.283], [5.286, 4.387, 8.222], [8.439, 6.298, 13.495], [10.488, 8.053, 6.237], [6.395, 3.799, 7.212], [3.019, 5.984, 10.028], [2.153, 3.563, 5.503], [5.145, 3.682, 9.673], [0.651, 9.909, 9.683], [8.592, 3.262, 12.967], [8.825, 5.439, 5.796], [10.554, 8.426, 9.416], [3.838, 4.085, 7.56], [4.132, 1.316, 9.267], [1.223, 7.478, 10.193], [0.274, 1.742, 5.793], [7.733, 2.31, 11.95], [4.143, 7.848, 15.215], [6.728, 1.001, 6.29], [0.624, 3.317, 6.037], [3.691, 6.496, 14.418], [7.746, 6.491, 9.558], [8.901, 0.536, 10.488], [6.477, 1.127, 7.918], [5.466, 0.468, 9.001], [0.252, 2.19, 9.797], [6.302, 0.423, 10.416], [0.506, 4.889, 9.817], [6.797, 8.0, 7.307], [0.979, 3.471, 9.158], [1.538, 8.068, 5.719], [9.853, 0.628, 7.987], [2.889, 5.972, 6.048], [6.051, 10.086, 5.866], [2.914, 7.55, 9.617], [4.121, 6.837, 12.873], [4.785, 4.361, 5.143], [7.525, 10.182, 12.597], [2.502, 3.301, 9.616], [1.508, 5.793, 10.662], [10.169, 0.724, 9.546], [9.567, 6.902, 5.499], [7.309, 5.663, 15.91], [8.064, 9.353, 13.926], [8.006, 7.414, 10.825], [9.976, 4.324, 5.467], [4.895, 9.647, 8.187], [7.15, 6.618, 8.1], [6.222, 2.207, 5.306], [1.338, 8.809, 15.562], [9.173, 8.38, 10.205], [7.487, 4.775, 5.034], [0.604, 3.731, 7.591], [3.409, 4.463, 6.026], [5.507, 8.925, 6.869], [6.265, 3.812, 5.592], [3.91, 2.683, 10.133], [3.884, 2.402, 11.688], [0.049, 7.833, 7.888], [8.755, 2.557, 14.41], [2.859, 7.511, 6.487], [6.596, 8.038, 11.254], [9.984, 9.557, 5.888], [9.679, 9.447, 13.853], [9.77, 0.587, 6.38], [9.062, 3.714, 21.51], [2.069, 8.965, 21.517], [7.312, 10.378, 21.996], [3.812, 1.319, 23.524], [10.819, 4.096, 15.75], [3.875, 1.072, 18.329], [2.095, 3.908, 19.347], [5.564, 2.466, 23.098], [0.338, 1.119, 16.031], [2.655, 7.827, 17.545], [3.817, 9.01, 23.476], [10.643, 0.727, 18.122], [9.756, 6.002, 14.431], [2.065, 6.243, 21.708], [7.315, 6.569, 23.52], [0.396, 10.269, 19.885], [7.314, 5.128, 21.994], [2.064, 3.715, 21.513], [3.863, 4.996, 19.879], [5.567, 3.712, 21.511], [3.813, 10.378, 21.999], [7.27, 4.594, 19.712], [9.064, 8.963, 21.514], [8.563, 4.133, 15.685], [0.315, 6.569, 23.522], [5.562, 0.991, 21.71], [7.314, 1.32, 23.52], [1.217, 2.547, 18.163], [1.733, 2.607, 16.035], [4.504, 5.228, 15.001], [9.063, 2.466, 23.095], [3.815, 3.76, 23.47], [3.821, 7.655, 19.748], [2.066, 7.714, 23.1], [2.064, 0.992, 21.709], [0.313, 1.32, 23.522], [3.816, 6.567, 23.52], [5.756, 1.86, 18.538], [9.24, 9.907, 17.732], [5.308, 4.762, 17.774], [0.314, 10.38, 21.998], [3.814, 5.128, 21.994], [9.007, 8.594, 19.266], [7.304, 7.465, 19.619], [5.409, 3.579, 19.426], [5.159, 3.561, 15.775], [9.081, 1.938, 18.636], [8.955, 4.696, 17.653], [1.673, 0.544, 12.868], [5.565, 7.715, 23.096], [2.064, 2.466, 23.098], [0.313, 9.011, 23.473], [5.635, 8.752, 19.391], [5.593, 7.368, 17.803], [2.818, 0.561, 15.281], [9.064, 0.99, 21.708], [2.105, 8.817, 19.401], [5.562, 8.963, 21.511], [7.3, 6.163, 17.825], [7.238, 10.012, 19.673], [5.565, 6.24, 21.705], [3.594, 2.528, 19.68], [7.312, 9.011, 23.47], [2.146, 10.368, 17.922], [7.314, 3.762, 23.472], [7.032, 2.981, 16.345], [0.311, 3.762, 23.469], [0.314, 5.13, 21.995], [9.065, 7.715, 23.099], [9.065, 6.242, 21.708], [0.438, 7.77, 19.177], [9.112, 3.738, 19.346], [3.91, 10.218, 19.892], [8.857, 7.362, 17.607], [4.876, 8.476, 12.105], [0.542, 6.753, 16.672], [2.109, 6.098, 14.719], [3.245, 9.274, 16.191], [7.793, 4.728, 13.458], [4.875, 9.981, 17.417], [0.788, -0.153, 14.455], [7.285, 0.656, 17.036], [10.063, 3.747, 12.524], [1.503, 5.703, 12.208], [3.916, 6.317, 18.181], [0.886, 4.683, 13.767], [3.5, 1.338, 13.315], [7.706, 7.711, 13.876], [4.896, 2.27, 14.387], [2.279, 5.207, 17.807], [2.14, 3.079, 14.14], [3.614, 2.645, 16.851], [7.375, 9.955, 15.22], [4.532, 10.094, 13.053], [0.299, 4.687, 19.884]]}, "run_times": ["melt and quench of 2 cells with the learned potential PET-MAD, 64 runs (167 atoms): 2,199 to 6,487 s each on 4 vCPUs (AMD EPYC, Intel Xeon).", "r²SCAN relaxation, 127 runs (167 atoms): 126 to 1,233 s each on 16 vCPUs (AMD EPYC, Intel Xeon).", "HSE06 single point, 4 runs (167 atoms): 661 to 1,401 s each on 16 vCPUs (AMD EPYC, Intel Xeon)."]}